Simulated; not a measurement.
{"formula": "SiC", "space_group": "F-43m", "property": "point defect", "of": {"defect": "Al on Si's site"}, "method": {"name": "HSE06 supercell at one k-point, with the atoms relaxed from where r²SCAN left them after a search in PBEsol, and corrected for its size, with r²SCAN's changes of energy in a larger supercell of 144 atoms", "program": "VASP 6.6.1, with our DFT code for the band gap and the permittivities, and pydefect 0.10.1 for the correction", "known_error": "Only two deep acceptors' levels were checked, which were 0.06 and 0.13 eV deeper than measured; those tests had no larger supercell and no relaxation in the hybrid."}, "notes": ["Charges from +1 to −1 were calculated, in a supercell of 72 atoms whose images lie 9.7 Å apart. There, at one mean-value k-point, away from Γ, VASP relaxed six defect structures with PBEsol, and then, with r²SCAN, the best at each charge that the defect held. A relaxation stops, often at its first step in the second functional, once it is predicted to gain under 4 meV more in the first or 8 meV in the second, and that gain is counted. One that runs out of steps may have up to 50 meV left. The size correction (after Kumagai and Oba) uses a static permittivity of 9.8.", "Only the nearest neighbours are listed, so longer bonds may be left out.", "A shallow level's depth isn't the hybrid's own, since the model takes its mass and permittivity from the study in r²SCAN.", "The remaining notes are on the crystal's structure and ground state.", "The gap in r²SCAN is typically 20 to 30% too narrow, by our tests."], "caution": "Some of these results are doubtful; see the notes after them.", "structure": {"cell": {"a": 4.356}, "sites": [["Si", "4a", 0, 0, 0], ["C", "4c", 0.25, 0.25, 0.25]], "relaxed_in": "r²SCAN", "starting_structure": "a measured one from the Crystallography Open Database"}, "values": {"host_band_gap_eV": 2.23, "stable_charges": [0, -1], "transition_levels": [{"charges": "0/-1", "above_valence_band_eV": 0.18, "below_conduction_band_eV": 2.05, "kind": "shallow acceptor"}]}, "measured": ["Measured on SiC (β, F-43m): defect level above the valence band 200 meV (for Al, acceptor).", "Measured on SiC (3C, F-43m): defect level above the valence band 200 meV (for Al, acceptor, approximate value, Hall effect).", "Measured on SiC (3C, F-43m): defect level above the valence band 257 meV (for Al, acceptor, Si site, photoluminescence).", "Measured on SiC (3C, F-43m): defect level above the valence band 257 meV, or 0.257 eV (for Al, 77 K, acceptor, Si site, free-to-bound luminescence)."], "ground_state": {"method": "r²SCAN", "program": "our DFT code", "energy_above_hull_meV_per_atom": 0, "magnetic_order": "none"}, "notes_on_the_results": {"notes": ["VASP then relaxed the perfect cell and two of the defect's structures in HSE06, on the same lattice. The perfect cell's atoms hardly moved. The valence-band top is the perfect cell's highest level, moved by r²SCAN's step from its k-point to the true top, and the gap of 2.2 eV is HSE06's by our DFT code.", "With r²SCAN, VASP also relaxed the states that are stable or nearly so in a larger supercell, of 144 atoms whose images lie 12.7 Å apart, and corrected them likewise. That changed their energies by −0.02 eV at −1. HSE06 wasn't run in that cell, and its energies at those charges are given the same changes.", "As the Fermi level rises through the gap, the defect's charge goes from 0 to −1. (0/−1) is shallow: no deeper state of its hole was found, and a hydrogen-like model with a calculated band mass of 1.3 free-electron masses binds it by roughly 0.18 eV. No positive state was found to be stable in the gap.", "Counting from the valence-band top, the study from r²SCAN's energies, in the same gap, has (0/−1) shallow, about 0.18 eV from the valence-band top by a hydrogen-like model.", "At a charge of −1, it has 4 C at 1.98 Å, where Si had 4 C at 1.89 Å.", "In HSE06 some of the charge is in a band at a charge of 0, so that state is left out.", "The defect's own relaxation in HSE06 gained 0.00 eV at −1.", "These further numbers aren't settled. A state at a charge of 0 isn't counted, since some of the charge is in a band. If it is counted, then by HSE06's own states, at 0 and −1, (0/−1) lies 0.38 eV above the valence-band top. The energy of so spread a hole depends on the cell. At its one k-point, the perfect crystal's highest filled level lies 0.10 eV below the valence-band top, and the hole gains up to 0.18 eV by exchange with itself.", "The remaining notes are on the crystal's structure and ground state.", "One structure of this formula that might lie lower, SiC (space group R3m, with 98 atoms in its primitive cell), went uncalculated, so the energy above the hull may be too low."]}, "run_times": {"this_property": ["Our DFT code, r²SCAN single point (2 atoms, 432 k-points): 3 s on 4 vCPUs (AMD EPYC).", "Our DFT code, HSE06 single point with band energies (2 atoms, 432 k-points, bands at 1 k-point): 4 s on 16 vCPUs (AMD EPYC).", "Our DFT code, r²SCAN single point with band energies (2 atoms, 10×10×10 k-mesh, bands at 4 k-points): 3 s on 4 vCPUs (AMD EPYC).", "Our DFT code, r²SCAN DFPT Γ-point phonons, permittivity and Born charges with their ground state (2 atoms, 432 k-points, 432-point k-mesh for the density and further k-points of its own for the field's response): 5 s on 4 vCPUs (AMD EPYC).", "pydefect, finite-size charge corrections, 8 runs: 2 to 3 s each on 4 vCPUs, summing to 17 s.", "Its runs, timed or not, include those on the perfect crystal, and the semilocal search for the defect's structures."]}}